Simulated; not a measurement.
{"formula": "Sr2MgUO6", "space_group": "P2_1/c", "property": "point defect", "of": {"defect": "U on Mg's site"}, "method": {"name": "r²SCAN supercell at one k-point, searched from several starting structures in PBEsol, corrected for its size, and set against HSE06's band edges", "program": "VASP 6.6.1, with our DFT code for the band edges and the permittivity, and pydefect 0.10.1 for the correction"}, "notes": ["Charges from +4 to +2 were calculated, in a supercell of 80 atoms whose images lie 11.6 Å apart. There, at one mean-value k-point, away from Γ, VASP relaxed nine defect structures with PBEsol, and then, with r²SCAN, the best at each charge that the defect held. A relaxation stops, often at its first step in the second functional, once it is predicted to gain under 4 meV more in the first or 8 meV in the second, and that gain is counted. One that runs out of steps may have up to 50 meV left. The size correction (after Kumagai and Oba) uses a static permittivity of 13.3 to 14.7 by axis.", "The band edges are HSE06's, by our DFT code, 4.0 eV apart. Aligned by the mean electrostatic potential, HSE06's valence-band top lies 0.78 eV below r²SCAN's, and its conduction-band bottom 0.87 eV above r²SCAN's, whose gap is 2.38 eV with the supercell's settings. These values leave out spin–orbit coupling, which narrows the ground state's gap by 0.29 eV. Unless it is said below, a deep level stays put while those edges move, so its depth changes by that edge's shift.", "Only the nearest neighbours are listed, so longer bonds may be left out.", "The remaining notes are on the crystal's structure and ground state.", "Where empty 5f levels set the gap, that in r²SCAN can be far narrower than a hybrid functional's, and we haven't tested it against measurement.", "With spin–orbit coupling a gap in r²SCAN is usually too narrow, so it needn't be nearer the real one than the gap without."], "caution": "Some of these results are doubtful; see the notes after them.", "values": {"stable_charges": null, "transition_levels": null, "formation_energy_with_fermi_level_at_valence_band_top_eV": null, "formation_energy_with_fermi_level_in_mid_gap_eV": null}, "structure": {"cell": {"a": 5.789, "b": 5.823, "c": 10.009, "beta": 125.16}, "sites": [["Sr", "4e", 0.2412, 0.0332, 0.7487], ["Mg", "2a", 0, 0, 0], ["U", "2d", 0.5, 0, 0.5], ["O", "4e", 0.1779, 0.2122, 0.462], ["O", "4e", 0.2468, 0.7167, 0.4592], ["O", "4e", 0.3268, 0.0186, 0.2518]], "relaxed_in": "r²SCAN", "starting_structure": "a calculated one from the Materials Project"}, "ground_state": {"method": "r²SCAN", "program": "our DFT code", "energy_above_hull_meV_per_atom": 9, "magnetic_order": "none"}, "notes_on_the_results": {"notes": ["The defect's levels aren't settled, since at a charge of +2 a run didn't finish or didn't settle.", "The study goes on without counting those runs of the defect, so none of the numbers below is settled. As the Fermi level rises through the gap, the defect's charge goes from +4 to +3, then +2, then +1, then 0. (+4/+3) lies 1.44 eV above the valence-band top and 2.60 eV below the conduction-band bottom. (+3/+2) lies 3.26 eV above the valence-band top and 0.78 eV below the conduction-band bottom. (+2/+1) isn't settled: at a charge of +1, its electron might trap itself in so polar a crystal, and no distortion that would trap it was calculated. (+1/0) isn't settled: at a charge of +1, its electron might trap itself in so polar a crystal, and no distortion that would trap it was calculated. It isn't known whether the defect can turn negative.", "At a charge of +4, it has 6 O at 2.06 Å, where Mg had 6 O at 2.11 Å. At a charge of +3, with one unpaired electron and 88% of the atoms' spin on one U, it has 6 O at 2.12 Å, where Mg had 6 O at 2.11 Å. At a charge of +2, it has 6 O at 2.11 Å, where Mg had 6 O at 2.11 Å.", "Formation energy, not settled: −0.84 eV with the Fermi level in mid-gap (−8.33 eV at the valence-band top and 4.01 eV or less at the conduction-band bottom), under the conditions of growth that favour the defect most, with chemical potentials, counted from the elements at 0 K, of −6.82 eV for U and −3.33 eV for Mg, in equilibrium with solid MgO from the Materials Project, solid Sr₂UO₅ from the Materials Project, solid Sr₃UO₆ from the Materials Project and solid Sr₅U₅O₁₈ from the Materials Project. Under the conditions that favour it least, it costs 3.04 eV more. Where the energy is below zero, the defect would form until it had moved the Fermi level. These energies put the crystal 9 meV per atom above its competing phases of other formulas, which is within the functional's error, so it is taken as level with them, which narrows the chemical potentials' range or fixes them.", "At a charge of +4 the defect can capture an electron from the conduction-band bottom, which frees 2.60 eV. Its luminescence isn't settled, since its levels aren't, so these numbers are only for information. The atoms then move, by 1.1 amu^½ Å in mass-weighted distance, and give 0.78 eV to phonons, so the emission peaks at 1.82 eV. Of that relaxation, 0.38 eV is the correction for the cell's size, mostly for the ions' polarisation beyond it. The motion and its forces are only those within the cell. By the forces that set off that motion, the phonons' mean energy is 78 meV, and so the Huang–Rhys factor is 10. That makes the band 0.58 eV wide at half its height in the cold, and 0.61 eV at 300 K. The two states' parabolas cross 1.1 eV up, which is the classical barrier to capture without light. Any error in HSE06's gap passes into these energies.", "At a charge of +2 at least one starting structure didn't settle, or rearranged the whole cell, and is left out. Where U has a partly filled d or f shell, its levels are less sure, since r²SCAN misplaces such a shell. Much of the conduction-band bottom lies on U, whose 5f levels r²SCAN misplaces, so the defect's levels are less sure than usual.", "These further numbers aren't settled. With a calculated band mass of 20 free-electron masses, a hydrogen-like model would bind the electron at a charge of +1 by roughly 5.5 eV, though it doesn't hold for so tight an orbit."], "on_the_method": {"known_error": "This sort of defect wasn't checked systematically, but donors' levels deeper than 0.1 eV were 0.4 eV from measured ones on average, and anion vacancies' 0.6 eV; formation energies were 0.5 eV off for Schottky and Frenkel pairs, nearly all in halides, and a like calculation of neutral oxygen vacancies was 0.8 eV off."}}, "run_times": {"this_property": ["Our DFT code, r²SCAN single point (20 atoms, 36 k-points): 13 s on 4 vCPUs (AMD EPYC).", "Our DFT code, HSE06 single point with band energies (20 atoms, 36 k-points, bands at 5 k-points): 2.4 min on 16 vCPUs (AMD EPYC).", "Our DFT code, r²SCAN single point with band energies (20 atoms, 64 k-points, bands at 4 k-points): 20 s on 4 vCPUs (Intel Xeon 6975P-C).", "Our DFT code, r²SCAN DFPT Γ-point phonons, permittivity and Born charges with their ground state (20 atoms, 60 k-points, 96-point k-mesh for the field's response in a reduced basis): 82 min on 4 vCPUs (Intel Xeon Platinum 8259CL).", "pydefect, finite-size charge corrections, 13 runs: 2 to 3 s each on 4 vCPUs, summing to 29 s.", "Its runs, timed or not, include those on the perfect crystal, and any on an element, but not those behind its hull of competing phases."]}}